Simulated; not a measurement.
{"formula": "Ni9Zn2Al", "space_group": "P4/mmm", "property": "orbital make-up of the electronic states", "method": {"name": "r²SCAN, with Löwdin's projections of the states", "program": "our DFT code", "known_error": "In our tests on 61 crystals, our DFT code and VASP agreed within 0.05 eV on a centre and 1 point on a share nine times in ten, but another choice of orbitals often changes a share by 10 to 60% of itself, and typically moves a centre by 0.1 eV, or by 0.3 for an early metal's d and 0.7 for a metal's p."}, "notes": ["Our DFT code projects the states on free atoms' orbitals, made orthogonal by Löwdin's method, and our own script averages over energy, so counts and shares are approximate.", "A shell's centre is the mean energy of the middle 80% of its filled states, over all its element's atoms, and its marks are the means around their 10% and 90% points. Its count includes its share of the bonds, so a formally empty shell has one too.", "In our tests against measurement (in arXiv:1505.05245 and arXiv:2007.11150), r²SCAN put the d states of Zn and Cd 1.6 to 3.2 eV too high.", "Energies are from the Fermi level, and states are counted down to −12 eV, or −17 for Zn 3d and Al 3p. A shell may have gaps between its marks, so its centre is a mean and needn't be a level. Weight in a distant band can pull a mark far out, and the centre too.", "Densities of states are of both spins, and are converged to about 5%, except beside narrow peaks and in dips. Those at the Fermi level are averaged over about 0.1 eV, so beside a steep edge they take in its tail.", "The rest of the states lies in shells that aren't named, such as most elements' outer s, or in no orbital, as between the atoms. Most metals' empty p shells aren't projected on, so their neighbours' counts and shares take in part of that weight.", "The remaining notes are on the crystal's structure and ground state.", "r²SCAN can give a metal moments that are too large, or that the real one lacks, and can choose the wrong order."], "structure": {"cell": {"a": 3.53, "c": 10.598}, "sites": [["Ni", "1a", 0, 0, 0], ["Ni", "2e", 0, 0.5, 0.5], ["Ni", "2g", 0, 0, 0.3329], ["Ni", "4i", 0, 0.5, 0.1659], ["Zn", "2h", 0.5, 0.5, 0.3335], ["Al", "1c", 0.5, 0.5, 0]], "relaxed_in": "r²SCAN", "starting_structure": "a calculated one from the Alexandria database"}, "values": {"filled_shells": {"Ni 3d": {"electrons_per_atom": 8.9, "centre_eV": -1.93, "lower_mark_eV": -3.7, "upper_mark_eV": -0.6}, "Zn 3d": {"electrons_per_atom": 10.0, "centre_eV": -7.25, "lower_mark_eV": -7.5, "upper_mark_eV": -6.5}, "Al 3p": {"electrons_per_atom": 2.5, "centre_eV": -4.31, "lower_mark_eV": -7.4, "upper_mark_eV": -1.7}}, "states_at_the_fermi_level_per_eV_per_atom": 0.64, "mean_states_per_eV_per_atom_in_ranges_from_the_fermi_level": {"−1.5 to 0 eV": 1.99, "−0.3 to 0 eV": 0.7, "0 to 0.3 eV": 0.62, "0 to 1.5 eV": 0.43}, "shares_at_the_fermi_level_percent": {"Ni 3d": 78, "Al 3p": 2, "Zn 3d": 1, "the rest": 20}, "states_at_the_fermi_level_per_eV_per_atom_of_its_element": {"Ni 3d": 0.67, "Zn 3d": 0.027, "Al 3p": 0.14}}, "ground_state": {"method": "r²SCAN", "program": "our DFT code", "energy_above_hull_meV_per_atom": 16, "magnetic_order": "ferromagnetic"}, "notes_on_the_results": {"notes": ["Within 1.5 eV of the Fermi level the density of states, per eV and atom and averaged over about 0.1 eV, is highest (2.77) at −1.30 eV. It stays above half of that from −1.88 to −0.43 eV, which reaches beyond those 1.5 eV. Within 1.5 eV of the Fermi level it is lowest (0.25) at +1.10 eV."]}, "run_times": {"this_property": ["Our DFT code, r²SCAN single point with density of states (12 atoms, 400 k-points, 2,527-point k-mesh for the density of states, spin-polarised): 54 s on 16 vCPUs (AMD EPYC)."]}}